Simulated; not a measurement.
{"formula": "Sr3In2Al2", "space_group": "Immm", "property": "plasma frequency and Fermi velocity", "method": {"name": "r²SCAN", "program": "The DFT code and BoltzTraP2 26.3.1", "known_error": "In our tests on 28 metals, its plasma frequencies missed the measured ones by 13% in the median and were mostly too high, most of all in the magnets Fe and FeSn, at 1.7 and 2.6 times the measured."}, "notes": ["BoltzTraP2 interpolated the bands from 433 irreducible k-points. The sums over the Fermi surface are at 300 K, without spin–orbit coupling. The plasma frequency is Drude's, unscreened. All electrons are taken to have one mean free path λ, which isn't calculated. Correlations that make electrons heavier are left out."], "structure": {"cell": {"a": 4.774, "b": 4.692, "c": 20.385}, "sites": [["Sr", "2a", 0, 0, 0], ["Sr", "4j", 0.5, 0, 0.3154], ["In", "4j", 0.5, 0, 0.1355], ["Al", "4i", 0, 0, 0.4368]], "relaxed_in": "r²SCAN", "starting_structure": "a calculated one from the Alexandria database"}, "values": {"plasma_frequency_eV": 2.75, "rms_fermi_velocity_1e5_m_per_s": 3.96, "resistivity_times_mean_free_path_1e-16_ohm_m2": 27.9, "lowest_plasma_frequency_eV": 1.51, "highest_plasma_frequency_eV": 3.74, "resistivity_times_mean_free_path_along_best_axis_1e-16_ohm_m2": 16.3, "resistivity_times_mean_free_path_along_worst_axis_1e-16_ohm_m2": 75.1}, "ground_state": {"method": "r²SCAN", "program": "dft", "energy_above_hull_meV_per_atom": 28, "magnetic_order": "none"}, "notes_on_the_results": {"notes": ["The plasma frequency is 3.74 eV along a, 2.54 along b and 1.51 along c, with a root mean square of 2.75. On their own k-mesh, these sums have 0.60 states per eV and atom at the Fermi level.", "The resistivity times λ is 16.3 × 10⁻¹⁶ Ω m² along a, 30.1 along b and 75.1 along c, with a harmonic mean of 27.9."]}, "run_times": {"this_property": ["r²SCAN single point with band energies (7 atoms, 200 k-points, bands at 73 k-points): 25 s on 4 vCPUs (Intel Xeon).", "r²SCAN single point with band energies, 4 runs (7 atoms, 200 k-points): from 5 s (bands at 192 k-points) to 22 s (bands at 433 k-points) on 16 vCPUs, summing to 47 s.", "BoltzTraP2, band interpolation and Boltzmann transport, 3 runs (7 atoms, 6 bands): from 3 s (73 irreducible k-points) to 5 s (433 irreducible k-points) on 4 vCPUs (AMD EPYC), summing to 11 s.", "Together these used 15 vCPU-minutes."]}}